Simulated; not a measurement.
{"formula": "C12H22O4", "space_group": "P-1", "property": "refractive index and optical absorption", "method": {"name": "r²SCAN+rVV10 by independent particles, moved to HSE06's gap, without excitons, local fields, phonons or spin–orbit coupling", "program": "dft", "known_error": "In our tests on three crystals of molecules or rare-gas atoms the refractive index was 6 to 9% too high, partly because their relaxed cells are denser than the measured ones."}, "notes": ["The onsets rest on HSE06's gap, which is too narrow in such crystals, and leave out excitons, which lower a real edge and so take back much of that error, or reverse it. In our two tests, that gap lay 0.3 and 0.4 eV above the measured edge of absorption.", "The remaining notes are on the crystal's structure and ground state.", "In a crystal of molecules, the gap in r²SCAN+rVV10 was typically 35 to 45% narrower than by G₀W₀ in our tests."], "values": {"refractive_index_at_long_wavelengths": 1.58, "electronic_permittivity": 2.49, "refractive_index_at_589_nm": 1.59, "birefringence_at_long_wavelengths": 0.008, "birefringence_at_589_nm": 0.008, "abbe_number": 75, "onset_of_direct_absorption_at_1_per_μm_eV": 7.05, "onset_above_band_gap_eV": 0.19, "onset_of_direct_absorption_at_10_per_μm_eV": 8.81, "direct_absorption_at_589_nm_per_μm": 0, "efficiency_of_an_ideal_solar_cell_0.5_μm_thick_by_direct_absorption_percent": 0.0}, "structure": {"cell": {"a": 7.984, "b": 9.381, "c": 9.328, "alpha": 68.2, "beta": 68.79, "gamma": 67.62}, "sites": [["C", "2i", -0.0047, 0.3184, 0.4674], ["C", "2i", 0.0699, 0.8261, 0.723], ["C", "2i", 0.1422, 0.2619, 0.3273], ["C", "2i", 0.1829, 0.5298, 0.128], ["C", "2i", 0.2085, 0.1052, 0.8569], ["C", "2i", 0.2758, 0.3706, 0.2295], ["C", "2i", 0.3111, 0.933, 0.9315], ["C", "2i", 0.3428, 0.2089, 0.7679], ["C", "2i", 0.3954, 0.0349, 0.2769], ["C", "2i", 0.4468, 0.4948, 0.2883], ["C", "2i", 0.4703, 0.8636, 0.8048], ["C", "2i", 0.4929, 0.865, 0.3556], ["H", "2i", -0.0214, 0.0569, 0.3576], ["H", "2i", 0.0632, 0.3288, 0.5437], ["H", "2i", 0.0837, 0.7688, 0.4631], ["H", "2i", 0.0896, 0.8426, 0.8248], ["H", "2i", 0.1014, 0.5657, 0.573], ["H", "2i", 0.0725, 0.6019, 0.2042], ["H", "2i", 0.0984, 0.1565, 0.9498], ["H", "2i", 0.205, 0.7607, 0.6594], ["H", "2i", 0.1226, 0.5114, 0.051], ["H", "2i", 0.1404, 0.1052, 0.7737], ["H", "2i", 0.2153, 0.8584, 0.992], ["H", "2i", 0.2685, 0.3292, 0.7084], ["H", "2i", 0.2878, 0.5933, 0.0543], ["H", "2i", 0.3698, 0.9301, 0.0223], ["H", "2i", 0.3365, 0.0365, 0.1864], ["H", "2i", 0.3935, 0.2234, 0.855], ["H", "2i", 0.3625, 0.6201, 0.2601], ["H", "2i", 0.3923, 0.7947, 0.4126], ["H", "2i", 0.4158, 0.8597, 0.7141], ["H", "2i", 0.4411, 0.5268, 0.818], ["H", "2i", 0.4556, 0.1351, 0.5504], ["H", "2i", 0.508, 0.4732, 0.3844], ["O", "2i", 0.063, 0.2621, 0.2138], ["O", "2i", 0.2452, 0.1042, 0.3947], ["O", "2i", 0.3351, 0.3882, 0.3463], ["O", "2i", 0.4318, 0.2956, 0.1212]], "relaxed_in": "r²SCAN+rVV10", "starting_structure": "a measured one from the Crystallography Open Database"}, "ground_state": {"method": "r²SCAN+rVV10", "program": "dft", "energy_above_hull_meV_per_atom": 148, "magnetic_order": "none"}, "notes_on_the_results": {"notes": ["Every transition is moved up by 1.18 eV, which makes the least direct gap 6.86 eV, as in HSE06. That is also its band gap.", "The transition across r²SCAN+rVV10's least direct gap, at Γ, is weak: its Kane energy 2|p|²/m is 0.02 eV, as a mean over polarisations. The first transition at that point whose mean Kane energy is 1 eV or more lies 2.13 eV higher.", "Some polarisation reaches 1 per μm at 7.01 eV, and at 7.47 eV all of them do, a spread of 0.47 eV. The first polarisation lies at 51° from c and the last at 46° from a, 71° apart.", "The remaining notes are on the crystal's structure and ground state.", "Its volume ends 7% smaller than in the measured structure from which it began. The calculation leaves out thermal and zero-point expansion."]}, "run_times": {"this_property": ["HSE06 single point with band energies (76 atoms, 12 k-points, bands at 6 k-points): 45 s on 16 vCPUs (Intel Xeon).", "r²SCAN+rVV10 single point with independent-particle optics (76 atoms, 36 k-points, 261 bands, k·p interpolation between the k-points): 62 s on 16 vCPUs (Intel Xeon).", "r²SCAN+rVV10 single point with independent-particle optics (76 atoms, 36 k-points, 1 k-point for the optics, 120 empty bands): 41 s on 16 vCPUs (Intel Xeon).", "Together these used 39 vCPU-minutes."]}}